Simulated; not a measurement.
{"material": "Fm-3m Co₂MnAl(100) on Pa-3 CuS₂(100)", "family": "joints between two conductors", "design": {"substrate": "CuS2", "film": "Co2MnAl", "fit": 1}, "method": "One abrupt interface between two stoichiometric slabs in vacuum, at 0 K, with the film strained to the substrate. Indices are on the axes of each space group's standard setting. Each crystal was relaxed beforehand in r²SCAN+rVV10 in VASP. The learned potential PET-MAD ranked its faces and endings, and with D3 chose the arrangement, and but for magnetic metals and some other magnets set the film's thinning and inner displacements and each slab's far face, which DFT holds as they are. r²SCAN+rVV10 in our DFT code (PAW, 480 eV, dipole correction) relaxed up to 6 Å on each side of the interface, and the same atoms of each slab alone, for up to three pairs of endings. The values are those of the pair with the highest work of separation less the cost of its two cuts, which is the potential's less what the bare slabs gain in DFT.", "check_against_measurements": {"summary": "The works were compared with published values for 30 pairs. The 6 pairs of solid elements, whose values rest on estimated surface energies, were 0.27 J/m² off (root mean square), but the 24 of a metal on a carbide, nitride or boride, mostly measured as liquid drops and then raised by 28% (the median by which the solid metals' calculated surface energies exceed their liquids' measured surface tensions), were 1.3 J/m² too high on average, and their differences hardly beat predicting none (1.15 against 1.26 J/m²). The work functions of 41 faces, nearly all of elements, were 0.31 eV off, and 0.11 eV too low on average. Works between other compounds, and the distance, are unchecked. About a fifth of the library was added after this comparison: most of its magnets, ordered alloys and semimetals, every crystal of over 24 atoms, and those with Pr, Nd or a noble gas.", "properties": {"work of separation": {"bar": "missed, with an error in a change of 1.18 J/m², against a bar of 0.45 and 1.44 for predicting no change", "least_change_taken_as_resolved": "1.45 J/m²"}, "contact potential": {"bar": "missed, with an error in a change of 0.41 eV, against a bar of 0.30 and 0.82 for predicting no change", "least_change_taken_as_resolved": "0.45 eV"}}}, "warnings": ["r²SCAN often makes a magnetic metal's moments too large, as it may Co₂MnAl's.", "Nothing tests how far the two crystals would react in time, or whether this interface could be grown. Other faces, endings or oxygen contents can give very different values."], "caution": "Some of these results are doubtful; see the notes after them.", "substrate": {"formula": "CuS2", "space_group": "Pa-3", "lattice_lengths_A": [5.761, 5.761, 5.761], "face": "(100)", "cells_in_the_ending": 1, "outer_planes_before_relaxing": "S₂, Cu₂ at 0.6 Å, S₂ at 1.2 Å, S₂ at 2.9 Å", "on_the_relaxed_bare_face": "each element's outermost atom lies at a depth of 0.0 Å for S and 0.7 Å for Cu", "bare_work_function_eV": 5.3}, "film": {"formula": "Co2MnAl", "space_group": "Fm-3m", "lattice_lengths_A": [5.646, 5.646, 5.646], "face": "(100)", "cells_in_the_ending": 1, "outer_planes_before_relaxing": "Co₂, MnAl at 1.4 Å, Co₂ at 2.8 Å", "on_the_relaxed_bare_face": "each element's outermost atom lies at a depth of 0.0 Å for Co, 1.5 Å for Mn and 1.5 Å for Al", "note": "The lattice lengths are the unstrained crystal's, and the bare levels the strained film's.", "bare_work_function_eV": 4.4}, "fit": "2 cells of Co₂MnAl(100) on 1 of CuS₂(100), with [010] along [010], in 33.2 Å² and 64 atoms; the film is strained by +2.0% and +2.0% in the plane and −2.2% along its normal", "values": {"work_of_separation_J_per_m2": 2.99, "shortest_distance_across_A": 2.09, "contact_potential_eV": -0.9}, "standard_errors": {}, "definitions": {"work_of_separation_J_per_m2": "The energy to part the interface into two relaxed slabs, with the film still strained.", "shortest_distance_across_A": "The shortest distance between an atom of the substrate and one of the film.", "contact_potential_eV": "The film's work function less the substrate's, on the bare faces that join."}, "search": ["the learned potential PET-MAD, with D3's dispersion, relaxed 32 placings of 2 pairs of endings, and has a work of separation of 2.85 J/m² for this one", "CuS₂ ends, before relaxing and in one cell of its face, in S₂, Cu₂ at 0.6 Å, S₂ at 1.2 Å, S₂ at 2.9 Å", "Co₂MnAl ends, before relaxing and in one cell of its face, in Co₂, MnAl at 1.4 Å, Co₂ at 2.8 Å", "the potential has no spin, and was given Ni in place of Co and Cr in place of Mn", "in the search, magnetic Co₂MnAl kept its bulk's structure throughout"], "other_endings": ["in the same DFT with Co₂MnAl ending in MnAl, Co₂ at 1.4 Å, MnAl at 2.8 Å, which ranks 0.92 J/m² behind: contact potential −1.50 eV and work of separation 2.15 J/m², with a bare work function of 3.80 eV for Co₂MnAl and Mn–S nearest across (its joined cell's furthest atom, of S, moved 2.05 Å; less sure, for a rearranged joined cell and the start of a reaction or of mixing)"], "bonding": "shortest distance across 2.09 Å (Co–S, the film's atom first); contacts within 1.17 times their covalent radii and 0.7 Å of both atoms' shortest: Co–S 21.1 per nm² at 2.09–2.31 Å, Mn–S 3.0 per nm² at 2.42 Å, Co–Cu 6.0 per nm² at 2.75 Å", "magnetism": ["bulk Co₂MnAl is ferromagnetic, with 0.8 µB on Co and 2.9 µB on Mn and 4.1 µB for each formula unit, which came lowest from 10 collinear starts in VASP's r²SCAN before it was relaxed, by 54 meV for each magnetic atom; longer and non-collinear orders weren't tried, and the real crystal's may differ", "in our DFT code's spheres, which differ from VASP's, its magnetic atoms nearest the interface have 0.7 to 1.8 µB on Co, against 1.9 µB on Co at the bare face; inside the slab they have 2.9 µB on Mn and 0.9 µB on Co", "with spins started as in the bulk, the joined cell has 48.4 µB, and its parts 50.2"], "moments_of_the_structures_atoms_bohr_magnetons": [0.0, 0.0, 0.0, 0.0, 0.0, 0.0, 0.0, 0.0, 0.0, 0.01, 0.0, 0.0, -0.0, -0.0, -0.01, 0.0, 0.0, 0.0, -0.01, 0.1, 0.03, 0.05, 0.01, 0.01, 3.71, -0.09, 1.13, 1.13, 2.88, -0.1, 0.87, 0.88, 2.87, -0.1, 0.89, 0.88, 2.9, -0.1, 1.04, 1.08, 3.12, -0.1, 1.75, 1.03, 3.71, -0.09, 1.13, 1.13, 2.88, -0.1, 0.87, 0.88, 2.87, -0.1, 0.87, 0.86, 2.91, -0.1, 1.04, 1.1, 3.02, -0.1, 1.5, 0.68], "structure": {"cell_A": [[5.761, 0.0, 0.0], [0.0, 5.761, 0.0], [0.0, 0.0, 38.4]], "symbols": "S S Cu Cu S S S S Cu Cu S S S S Cu Cu S S S S Cu Cu S S Mn Al Co Co Mn Al Co Co Mn Al Co Co Mn Al Co Co Mn Al Co Co Mn Al Co Co Mn Al Co Co Mn Al Co Co Mn Al Co Co Mn Al Co Co", "substrate_atoms": 24, "positions_from_the_learned_potential_A": [[3.49, 3.61, 7.08], [5.15, 0.73, 7.08], [5.65, 2.95, 7.88], [2.98, 0.07, 7.88], [2.28, 2.37, 8.15], [0.6, 5.25, 8.15], [3.48, 5.16, 10.06], [5.16, 2.27, 10.06], [0.02, 5.76, 10.56], [2.85, 2.88, 10.56], [2.29, 0.59, 11.18], [0.59, 3.47, 11.18], [3.45, 3.44, 12.92], [5.12, 0.6, 13.0], [0.01, 2.85, 13.34], [2.84, 5.71, 13.52], [2.24, 2.27, 14.09], [0.53, 5.08, 14.09], [3.34, 5.05, 15.84], [4.81, 1.81, 17.21], [5.6, 5.72, 16.14], [2.97, 2.8, 16.26], [2.1, 0.74, 16.8], [0.63, 4.41, 18.01], [3.52, 1.63, 31.32], [3.52, 4.51, 31.32], [2.08, 3.07, 29.94], [4.96, 3.07, 29.94], [3.52, 4.51, 28.56], [3.52, 1.63, 28.56], [4.96, 3.07, 27.18], [2.08, 3.07, 27.18], [3.52, 1.63, 25.8], [3.52, 4.51, 25.8], [2.08, 3.07, 24.42], [4.96, 3.07, 24.42], [3.52, 4.51, 23.04], [3.52, 1.63, 23.04], [4.96, 3.07, 21.66], [2.08, 3.07, 21.66], [3.52, 1.63, 20.28], [3.52, 4.51, 20.28], [2.08, 3.07, 18.9], [4.96, 3.07, 18.9], [0.63, 4.51, 31.32], [0.63, 1.63, 31.32], [4.96, 0.19, 29.94], [2.08, 0.19, 29.94], [0.63, 1.63, 28.56], [0.63, 4.51, 28.56], [2.08, 0.19, 27.18], [4.96, 0.19, 27.18], [0.63, 4.51, 25.8], [0.63, 1.63, 25.8], [4.96, 0.19, 24.42], [2.08, 0.19, 24.42], [0.63, 1.63, 23.04], [0.63, 4.51, 23.04], [2.08, 0.19, 21.66], [4.96, 0.19, 21.66], [0.63, 4.51, 20.28], [0.63, 1.63, 20.28], [4.96, 0.19, 18.9], [2.08, 0.19, 18.9]], "relaxed_positions_A": [[3.49, 3.61, 7.08], [5.15, 0.73, 7.08], [5.65, 2.95, 7.88], [2.98, 0.07, 7.88], [2.28, 2.37, 8.15], [0.6, 5.25, 8.15], [3.48, 5.16, 10.06], [5.16, 2.27, 10.06], [0.02, 5.76, 10.56], [2.85, 2.88, 10.56], [2.29, 0.59, 11.18], [0.59, 3.47, 11.18], [3.43, 3.45, 12.91], [5.13, 0.6, 12.94], [-0.01, 2.88, 13.34], [2.83, 5.74, 13.5], [2.23, 2.29, 14.08], [0.5, 5.1, 14.1], [3.3, 5.12, 15.79], [4.74, 1.88, 17.26], [5.55, 5.77, 16.15], [2.93, 2.85, 16.23], [2.03, 0.8, 16.87], [0.6, 4.44, 18.01], [3.49, 1.57, 31.42], [3.49, 4.45, 31.42], [2.05, 3.01, 30.04], [4.93, 3.01, 30.04], [3.49, 4.45, 28.66], [3.49, 1.57, 28.66], [4.93, 3.01, 27.28], [2.05, 3.01, 27.28], [3.49, 1.57, 25.9], [3.49, 4.45, 25.9], [2.05, 3.01, 24.52], [4.93, 3.01, 24.52], [3.49, 4.45, 23.13], [3.49, 1.58, 23.14], [4.92, 3.01, 21.74], [2.05, 3.01, 21.72], [3.47, 1.56, 20.35], [3.49, 4.47, 20.34], [1.99, 2.87, 18.82], [5.04, 3.02, 18.99], [0.61, 4.45, 31.42], [0.61, 1.57, 31.42], [4.93, 0.13, 30.04], [2.05, 0.13, 30.04], [0.61, 1.57, 28.66], [0.61, 4.45, 28.66], [2.05, 0.13, 27.28], [4.93, 0.13, 27.28], [0.61, 4.45, 25.9], [0.61, 1.57, 25.9], [4.93, 0.13, 24.52], [2.05, 0.13, 24.52], [0.61, 1.58, 23.13], [0.61, 4.45, 23.14], [2.06, 0.13, 21.74], [4.92, 0.13, 21.74], [0.61, 4.48, 20.42], [0.6, 1.53, 20.39], [4.84, 0.17, 18.81], [2.02, 0.15, 18.91]], "largest_force_eV_per_A": 0.059}, "notes_on_the_results": {"warnings": ["The joined cell has rearranged, moving an atom of S in CuS₂ by 1.6 Å, and another search could end elsewhere.", "The crystals have begun to react or mix, and the values include that. These atoms have lost at least half of their shortest bonds to their own crystal, and are bonded to the other: 2 S of CuS₂ (from S to Co)."]}, "run_times": ["structure search with the learned potential PET-MAD and D3 (64 atoms): 173 s on 16 vCPUs (AMD EPYC).", "r²SCAN+rVV10 relaxation of a slab in our DFT code, 5 runs (24 to 64 atoms): 24 to 1,357 s each on 16 vCPUs (AMD EPYC, Intel Xeon).", "r²SCAN+rVV10 single point of a slab in our DFT code, 5 runs (24 to 64 atoms): 19 to 746 s each on 16 vCPUs (AMD EPYC)."]}